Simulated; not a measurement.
{"material": "amorphous SiO₂/largely crystalline HfO₂ with an oxide layer of 50% Al and 50% Sn", "family": "dipole layers between amorphous silica and largely crystalline hafnia", "design": {"dopant": "Al", "codopant": "Sn", "share": 50}, "added_cations_1e14_per_cm2": {"Al": 3.63, "Sn": 3.63}, "method": "Learned potentials made this structure. NEP89 quenched the two films, and PET-MAD relaxed them, and then, with every mass set to 25 u, melted the middle of the stack at 5000 K, held it at 3200 K for 4.5 ps, cooled it to 1400 K in 9 ps and then to 100 K, and relaxed it. r²SCAN at 500 eV (PAW, Γ point, dipole correction) then relaxed it for up to 12 steps, towards 0.12 eV/Å. Atoms tagged 0 stayed where the potentials put them, and those tagged 2 moved as one body. The undoped stacks' and crystalline oxides' values were calculated beforehand in the DFT code, with the same PAW files. A threshold shift is the vacuum step of a blank, which is the same stack with a layer of HfO₂, less this stack's.", "check_against_measurements": "This method missed its check: for six elements, differences between mean shifts were 0.32 V off, where 0.25 was allowed and predicting no change gives 0.44. That supports a large change's direction, and not its size. The other quantities are unchecked. Measured with Al alone, in other stacks: +40 mV for each 10¹⁴/cm² (Suarez-Segovia et al., IEEE Electron Device Letters), and +0.12 V for 0.56 nm of its oxide (Zheng et al., IEEE Transactions on Electron Devices, 2022). No measured shift was compared for Sn.", "limits": "There is no silicon channel, gate metal or fixed charge, and the layer was put at the interface by hand. The potentials have no explicit long-range electrostatics. PET-MAD's energies favour large dipoles more than r²SCAN's do, so it probably exaggerates differences between layers. The slab's free faces can set its gap. The melt's height is fixed by an assumed volume for each oxide, which the added thickness mostly repeats.", "note": "This is one small glass. Its step scatters from glass to glass by 0.6 to 1.2 V, depending on the layer, so only the mean of many is a prediction. A state's shares are as the DFT code divides it among the atoms, and another division would give other shares.", "zero_of_the_shifts": "The blank only adds HfO₂ to HfO₂, which should shift nothing, yet its vacuum step lies 0.26 ± 0.05 V from that of the stack with no layer, for an unknown cause. So the zero of these shifts is unsure by about that much, and those from the blank were mostly more negative than the measured ones.", "threshold_shift_of_all_cells_V": {"mean": 0.034, "standard_error": 0.079, "cells": 118, "mean_from_the_stack_with_no_layer": 0.298}, "r2SCAN": {"vacuum_step_hafnia_less_silica_eV": -2.329, "slab_gap_eV": 2.596, "highest_filled_state_shares": {"O": 0.96, "Si": 0.02, "Hf": 0.0, "Al": 0.0, "Sn": 0.02}, "lowest_empty_state_shares": {"O": 0.56, "Si": 0.01, "Hf": 0.08, "Al": 0.01, "Sn": 0.34}, "threshold_shift_V": 1.322, "largest_force_left_eV_per_angstrom": 0.118, "dopants": {"Al": {"effective_coordination_number": 4.21, "oxygen_bond_angstrom": 1.814, "share_of_its_oxygens_on_Si": 0.25, "share_of_its_oxygens_on_Hf": 0.75}, "Sn": {"effective_coordination_number": 4.66, "oxygen_bond_angstrom": 2.023, "share_of_its_oxygens_on_Si": 0.27, "share_of_its_oxygens_on_Hf": 0.6}}, "Si_O_Si_bridges": 43, "oxygens_on_one_Si": 11, "O_O_bonds": 0}, "structure_from_the_learned_potentials": {"cell_angstrom": [10.5, 10.5, 29.0], "elements": "O Si O Si O O O O O O Si O Si O O O O Si O Si O O O Si O O Si O O O O Si Si Si O O Si O Si O O O O O O O Si Si Si O Si O Si Si O Si O O O O Si O Si Si O O O O O O Si O O Hf O O Hf Hf Hf Hf O Hf O O Hf O Hf Hf Hf Hf O Hf O O O Hf O O Hf Hf O O O O O O O O O O O Hf Hf O O O O O Hf O Hf Hf O Hf Hf O O O Hf O O O O O O O Hf O O O O O O O Al O Al O O O Sn O O O O O Al Sn O O O Sn O Al O Sn", "tags": "0111001110100100101001000110011000001110001100011101000001111011111110112112122221121222211112211221122221221212112122212112111222211211111212111111111111111111111111", "positions_angstrom": [[3.092, 1.121, 7.67], [9.526, 7.45, 12.175], [5.391, 5.722, 9.795], [6.818, 6.429, 13.191], [2.183, 6.984, 5.878], [3.866, 6.94, 7.919], [1.47, 2.305, 9.482], [10.322, 7.004, 10.786], [3.843, 8.497, 11.143], [9.058, 6.115, 8.588], [6.503, 0.045, 10.418], [5.565, 9.463, 7.511], [1.804, 0.98, 8.635], [0.469, 4.734, 9.439], [3.583, 2.873, 5.856], [0.832, 9.074, 6.517], [9.532, 2.868, 10.487], [8.568, 6.41, 7.077], [4.921, 0.276, 10.161], [7.041, 9.083, 8.073], [3.903, 4.361, 8.153], [9.134, 9.025, 12.11], [1.005, 6.893, 8.19], [4.42, 4.039, 6.638], [9.868, 6.897, 6.188], [6.026, 5.27, 12.391], [10.469, 6.889, 15.189], [9.535, 0.22, 5.509], [8.294, 2.97, 8.138], [0.789, 8.002, 16.138], [7.431, 1.264, 9.928], [8.001, 0.454, 6.042], [0.483, 0.132, 6.244], [3.167, 1.306, 6.065], [6.786, 10.088, 5.304], [8.024, 4.979, 6.455], [2.876, 4.692, 11.501], [10.352, 7.208, 13.564], [2.838, 5.968, 14.428], [7.524, 7.674, 7.319], [7.779, 2.079, 5.863], [0.487, 0.898, 7.69], [6.998, 9.164, 9.668], [5.962, 7.808, 13.225], [7.997, 10.326, 7.571], [5.934, 3.531, 6.845], [3.774, 6.914, 6.275], [8.069, 2.738, 9.755], [3.566, 10.085, 10.801], [8.164, 6.602, 12.282], [7.532, 3.424, 6.787], [4.272, 3.853, 11.266], [3.947, 5.738, 9.026], [5.308, 9.598, 5.914], [4.627, 8.132, 5.563], [0.841, 7.464, 6.666], [4.285, 0.281, 5.497], [7.705, 2.549, 14.93], [6.778, 10.314, 11.989], [7.096, 5.978, 14.696], [0.575, 3.376, 10.271], [4.343, 5.45, 5.811], [10.493, 6.254, 9.329], [5.715, 4.617, 10.962], [6.959, 3.727, 10.423], [2.925, 5.578, 12.864], [3.493, 0.074, 12.402], [2.827, 5.707, 10.205], [9.06, 1.015, 12.88], [1.712, 0.873, 5.432], [8.196, 10.161, 12.797], [6.565, 8.053, 16.731], [3.804, 3.115, 21.69], [6.903, 10.094, 19.432], [2.304, 10.389, 9.782], [9.004, 8.361, 23.644], [6.757, 6.479, 19.105], [10.301, 3.11, 23.272], [2.39, 8.362, 22.171], [5.053, 3.11, 23.274], [6.525, 10.11, 21.882], [1.397, 8.493, 17.874], [6.325, 3.046, 18.574], [9.054, 6.61, 21.686], [4.663, 4.678, 17.032], [9.004, 1.363, 23.644], [10.301, 6.61, 23.272], [10.302, 10.109, 23.273], [7.638, 1.36, 22.168], [0.881, 1.344, 16.315], [10.277, 4.471, 19.571], [4.599, 2.671, 19.585], [6.551, 5.502, 17.244], [9.053, 10.109, 21.687], [3.755, 8.363, 23.647], [8.09, 9.559, 16.141], [10.296, 1.766, 19.511], [3.755, 4.867, 23.648], [2.389, 4.864, 22.172], [3.259, 6.438, 19.5], [5.038, 5.463, 19.455], [0.946, 4.861, 23.694], [3.755, 1.364, 23.647], [9.005, 4.862, 23.645], [1.276, 6.612, 21.883], [9.581, 5.558, 15.908], [9.055, 3.111, 21.686], [6.198, 8.36, 23.692], [9.624, 0.445, 15.703], [6.526, 3.11, 21.883], [7.65, 9.858, 14.295], [5.052, 10.11, 23.273], [1.375, 3.172, 19.28], [10.43, 8.675, 19.421], [6.197, 1.36, 23.695], [8.936, 7.806, 15.695], [1.276, 3.111, 21.885], [1.276, 10.112, 21.884], [7.639, 4.86, 22.169], [4.741, 9.754, 15.045], [2.388, 1.362, 22.172], [9.948, 6.602, 19.612], [2.68, 8.401, 19.94], [7.638, 8.361, 22.169], [3.758, 10.16, 19.412], [1.258, 6.594, 18.664], [3.399, 3.677, 18.259], [3.804, 10.112, 21.688], [5.052, 6.61, 23.272], [6.525, 6.61, 21.882], [3.805, 6.613, 21.688], [8.537, 10.141, 18.216], [7.8, 1.36, 20.101], [0.947, 8.361, 23.696], [0.87, 0.017, 17.909], [1.356, 5.875, 15.033], [8.628, 3.133, 19.527], [8.769, 3.262, 17.459], [2.352, 4.796, 20.168], [0.947, 1.36, 23.696], [7.732, 4.984, 20.065], [6.197, 4.859, 23.694], [7.537, 8.236, 20.071], [10.432, 2.758, 15.059], [10.064, 3.93, 16.328], [3.852, 6.648, 17.498], [9.128, 1.723, 14.436], [5.313, 0.868, 20.044], [2.562, 1.128, 15.46], [6.46, 0.496, 16.908], [7.03, 2.468, 16.72], [0.915, 3.156, 17.316], [3.254, 9.275, 17.413], [5.137, 2.839, 16.083], [2.597, 1.592, 20.056], [8.628, 6.64, 18.189], [7.829, 6.436, 16.216], [4.346, 8.872, 13.091], [1.522, 3.773, 11.56], [3.965, 1.188, 18.047], [5.285, 8.926, 19.075], [4.582, 8.154, 16.325], [3.833, 5.077, 15.33], [10.037, 10.468, 19.151], [3.504, 7.535, 14.582], [4.399, 0.933, 16.133]]}, "structure_after_r2SCAN": {"cell_angstrom": [10.5, 10.5, 29.0], "elements": "O Si O Si O O O O O O Si O Si O O O O Si O Si O O O Si O O Si O O O O Si Si Si O O Si O Si O O O O O O O Si Si Si O Si O Si Si O Si O O O O Si O Si Si O O O O O O Si O O Hf O O Hf Hf Hf Hf O Hf O O Hf O Hf Hf Hf Hf O Hf O O O Hf O O Hf Hf O O O O O O O O O O O Hf Hf O O O O O Hf O Hf Hf O Hf Hf O O O Hf O O O O O O O Hf O O O O O O O Al O Al O O O Sn O O O O O Al Sn O O O Sn O Al O Sn", "tags": "0111001110100100101001000110011000001110001100011101000001111011111110112112122221121222211112211221122221221212112122212112111222211211111212111111111111111111111111", "positions_angstrom": [[3.092, 1.121, 7.67], [9.654, 7.235, 12.092], [5.368, 5.716, 9.826], [6.953, 6.251, 13.076], [2.183, 6.984, 5.878], [3.866, 6.94, 7.919], [1.472, 2.24, 9.562], [10.423, 6.838, 10.714], [4.07, 8.437, 10.901], [9.058, 6.115, 8.588], [6.512, 0.034, 10.383], [5.565, 9.463, 7.511], [1.804, 0.98, 8.635], [0.481, 4.619, 9.25], [3.583, 2.873, 5.856], [0.832, 9.074, 6.517], [9.503, 2.902, 10.492], [8.568, 6.41, 7.077], [4.949, 0.336, 10.116], [7.041, 9.083, 8.073], [3.903, 4.361, 8.153], [9.067, 8.74, 12.017], [1.005, 6.893, 8.19], [4.42, 4.039, 6.638], [9.868, 6.897, 6.188], [6.074, 5.117, 12.35], [10.744, 6.791, 14.944], [9.535, 0.22, 5.509], [8.294, 2.97, 8.138], [0.977, 8.003, 15.865], [7.502, 1.214, 9.947], [8.001, 0.454, 6.042], [0.483, 0.132, 6.244], [3.167, 1.306, 6.065], [6.786, 10.088, 5.304], [8.024, 4.979, 6.455], [2.837, 4.686, 11.404], [10.702, 7.066, 13.321], [3.106, 5.901, 14.267], [7.524, 7.674, 7.319], [7.779, 2.079, 5.863], [0.487, 0.898, 7.69], [6.999, 9.144, 9.664], [6.258, 7.707, 12.939], [7.997, 10.326, 7.571], [5.934, 3.531, 6.845], [3.774, 6.914, 6.275], [8.063, 2.71, 9.734], [3.625, 10.015, 10.678], [8.4, 6.25, 12.34], [7.532, 3.424, 6.787], [4.209, 3.806, 11.185], [3.947, 5.738, 9.026], [5.308, 9.598, 5.914], [4.627, 8.132, 5.563], [0.841, 7.464, 6.666], [4.285, 0.281, 5.497], [8.072, 2.348, 14.636], [6.766, 10.223, 11.962], [7.064, 5.902, 14.64], [0.546, 3.359, 10.227], [4.343, 5.45, 5.811], [10.527, 6.155, 9.247], [5.671, 4.534, 10.913], [6.889, 3.645, 10.347], [3.001, 5.632, 12.697], [3.548, -0.127, 12.315], [2.766, 5.702, 10.128], [9.215, 0.774, 12.564], [1.712, 0.873, 5.432], [8.254, 9.987, 12.644], [6.995, 7.945, 16.63], [4.241, 3.082, 21.296], [7.301, 10.073, 18.964], [2.331, 10.335, 9.727], [9.441, 8.328, 23.251], [7.143, 6.47, 18.757], [10.738, 3.077, 22.879], [2.827, 8.329, 21.778], [5.49, 3.077, 22.88], [6.962, 10.077, 21.488], [1.787, 8.441, 17.538], [6.716, 2.97, 18.199], [9.49, 6.576, 21.293], [5.128, 4.533, 16.588], [9.441, 1.33, 23.25], [10.738, 6.576, 22.878], [10.739, 10.076, 22.88], [8.075, 1.327, 21.775], [1.262, 1.211, 15.938], [10.718, 4.414, 19.151], [5.006, 2.626, 19.228], [7.001, 5.335, 17.032], [9.49, 10.076, 21.293], [4.192, 8.33, 23.254], [8.566, 9.408, 15.917], [10.744, 1.727, 19.183], [4.192, 4.834, 23.255], [2.826, 4.83, 21.779], [3.712, 6.377, 19.123], [5.488, 5.425, 19.219], [1.382, 4.828, 23.301], [4.192, 1.33, 23.253], [9.442, 4.829, 23.252], [1.713, 6.579, 21.49], [9.847, 5.398, 15.558], [9.492, 3.078, 21.292], [6.635, 8.326, 23.299], [10.052, 0.258, 15.309], [6.963, 3.077, 21.49], [7.833, 9.811, 14.198], [5.489, 10.076, 22.88], [1.805, 3.128, 18.867], [10.875, 8.611, 19.1], [6.634, 1.327, 23.302], [9.191, 7.621, 15.286], [1.712, 3.078, 21.492], [1.713, 10.079, 21.491], [8.076, 4.827, 21.775], [5.16, 9.637, 14.759], [2.825, 1.329, 21.779], [10.367, 6.532, 19.231], [3.082, 8.339, 19.581], [8.075, 8.328, 21.776], [4.165, 10.089, 19.058], [1.691, 6.537, 18.278], [3.86, 3.633, 17.856], [4.241, 10.079, 21.295], [5.489, 6.577, 22.879], [6.962, 6.577, 21.488], [4.241, 6.58, 21.295], [9.06, 10.084, 17.882], [8.222, 1.31, 19.697], [1.384, 8.328, 23.303], [1.334, -0.014, 17.611], [1.665, 5.824, 14.976], [9.06, 3.092, 19.147], [9.194, 3.097, 17.089], [2.793, 4.738, 19.774], [1.384, 1.327, 23.303], [8.199, 4.951, 19.685], [6.634, 4.826, 23.301], [7.979, 8.224, 19.679], [10.781, 2.601, 14.664], [10.451, 3.792, 15.928], [4.374, 6.495, 17.139], [9.476, 1.532, 14.078], [5.726, 0.819, 19.645], [2.921, 0.964, 15.066], [6.901, 0.3, 16.791], [7.435, 2.255, 16.429], [1.324, 3.048, 16.904], [3.677, 9.138, 17.063], [5.565, 2.644, 15.705], [3.038, 1.576, 19.681], [9.061, 6.601, 17.811], [8.17, 6.28, 15.979], [4.628, 8.76, 12.83], [1.446, 3.841, 11.52], [4.331, 1.101, 17.674], [5.668, 8.831, 18.804], [5.052, 8.04, 16.035], [4.099, 4.873, 14.992], [10.502, 10.417, 18.88], [3.852, 7.426, 14.393], [4.728, 0.802, 15.787]]}, "run_times": ["melt and quench of 2 cells with the learned potential PET-MAD, 64 runs (166 atoms): 2,218 to 4,771 s each on 4 vCPUs (AMD EPYC, Intel Xeon).", "r²SCAN relaxation, 128 runs (166 atoms): 93 to 1,556 s each on 16 vCPUs (AMD EPYC, Intel Xeon).", "HSE06 single point, 4 runs (166 atoms): 420 to 564 s each on 16 vCPUs (AMD EPYC)."]}